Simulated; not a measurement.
{"formula": "La(CN2)Cl", "space_group": "P2_1/m", "property": "point defect", "of": {"defect": "V on La's site"}, "method": {"name": "r²SCAN supercell at one k-point, searched from several starting structures in PBEsol, corrected for its size, and set against HSE06's band edges", "program": "VASP 6.6.1, with our DFT code for the band edges and the permittivity, and pydefect 0.10.1 for the correction", "known_error": "Twenty-nine levels of Ti to Cu, nearly all in tetrahedral semiconductors, were 0.2 eV from measured ones on average, but both in gaps of over 3.5 eV were 0.8 too high; formation energies were 0.5 eV off for Schottky and Frenkel pairs, nearly all in halides, and a like calculation of neutral oxygen vacancies was 0.8 eV off."}, "notes": ["Charges from +2 to −4 were calculated, in a supercell of 60 atoms whose images lie 9.7 Å apart. There, at one mean-value k-point, away from Γ, VASP relaxed 43 defect structures with PBEsol, and then, with r²SCAN, the best at each charge that the defect held. A relaxation stops, often at its first step in the second functional, once it is predicted to gain under 4 meV more in the first or 8 meV in the second, and that gain is counted. One that runs out of steps may have up to 50 meV left. The size correction (after Kumagai and Oba) uses a static permittivity of 11.7 to 17.7 by axis.", "Only the nearest neighbours are listed, so longer bonds may be left out.", "The remaining notes are on the crystal's structure and ground state.", "The gap in r²SCAN is typically 20 to 30% too narrow, by our tests."], "caution": "Some of these results are doubtful; see the notes after them.", "structure": {"cell": {"a": 5.338, "b": 4.035, "c": 7.589, "beta": 100.43}, "sites": [["La", "2e", 0.1781, 0.25, 0.236], ["C", "2e", 0.3466, 0.25, 0.8588], ["N", "2e", 0.1225, 0.25, 0.881], ["N", "2e", 0.5676, 0.25, 0.841], ["Cl", "2e", 0.7445, 0.25, 0.4567]], "relaxed_in": "r²SCAN", "starting_structure": "a measured one from the Crystallography Open Database"}, "values": {"stable_charges": null, "transition_levels": null, "formation_energy_with_fermi_level_at_valence_band_top_eV": null, "formation_energy_with_fermi_level_in_mid_gap_eV": null}, "ground_state": {"method": "r²SCAN", "program": "our DFT code", "energy_above_hull_meV_per_atom": 0, "magnetic_order": "none"}, "notes_on_the_results": {"notes": ["The band edges are HSE06's, by our DFT code, 4.7 eV apart. Aligned by the mean electrostatic potential, HSE06's valence-band top lies 0.47 eV below r²SCAN's, and its conduction-band bottom 0.47 eV above r²SCAN's, whose gap is 3.72 eV with the supercell's settings. Unless it is said below, a deep level stays put while those edges move, so its depth changes by that edge's shift.", "The defect's levels aren't settled, since at a charge of +2 a run didn't finish or didn't settle.", "The study goes on without counting those runs of the defect, so none of the numbers below is settled. As the Fermi level rises through the gap, the defect's charge goes from +2 to +1, then 0, then −1, then −3. (+2/+1) lies 0.73 eV above the valence-band top and 3.93 eV below the conduction-band bottom. (+1/0) lies 1.35 eV above the valence-band top and 3.31 eV below the conduction-band bottom. (0/−1) lies 2.41 eV above the valence-band top and 2.26 eV below the conduction-band bottom. (−1/−3) lies 4.56 eV above the valence-band top and 0.10 eV below the conduction-band bottom. It takes more than one electron at once (negative U), and there the charge −2 lies 0.19 eV higher.", "At a charge of +2, it has 5 N at 1.91 to 2.00 Å, where La had 5 N at 2.56 to 2.66 Å and 4 Cl at 3.05 to 3.18 Å (of which 4 Cl are now 3.83 to 4.00 Å away), and lies 0.9 Å off the site. At a charge of +1, with one unpaired electron and 79% of the atoms' spin on one V, it has 5 N at 1.93 to 2.07 Å, where La had 5 N at 2.56 to 2.66 Å and 4 Cl at 3.05 to 3.18 Å (of which 4 Cl are now 3.76 to 3.99 Å away), and lies 0.9 Å off the site. At a charge of 0, with two unpaired electrons and 92% of the atoms' spin on one V, it has 5 N at 2.00 to 2.18 Å, where La had 5 N at 2.56 to 2.66 Å and 4 Cl at 3.05 to 3.18 Å (of which 4 Cl are now 3.70 to 3.91 Å away), and lies 0.8 Å off the site. At a charge of −1, with three unpaired electrons and 95% of the atoms' spin on one V, it has 5 N at 2.16 to 2.31 Å, where La had 5 N at 2.56 to 2.66 Å and 4 Cl at 3.05 to 3.18 Å (of which 4 Cl are now 3.56 to 3.80 Å away), and lies 0.7 Å off the site. At a charge of −3, with three unpaired electrons and 92% of the atoms' spin on one V, it has 2 C at 2.10 to 2.43 Å, 3 N at 2.10 to 2.35 Å and 1 Cl at 2.54 Å, where La had 5 N at 2.56 to 2.66 Å and 4 Cl at 3.05 to 3.18 Å (of which 2 N are now 3.57 to 3.75 Å away and 3 Cl are now 3.67 to 4.48 Å away), and lies 1.4 Å off the site.", "Formation energy, not settled: 4.12 eV with the Fermi level in mid-gap (2.04 eV at the valence-band top and 1.66 eV at the conduction-band bottom), with chemical potentials, counted from the elements at 0 K, of −1.99 eV for V and −3.12 eV for La, in equilibrium with elemental C, solid VN from the Materials Project, solid La₂NCl₃ from the Materials Project and solid La₂(CN₂)NCl from the Materials Project. By these energies the crystal can't form from Cl₂ and N₂ at 1000 K and 1 bar (−1.20 eV for Cl and −1.03 eV for N), so the growth that needs the least of those gases is taken, whether or not it is the best.", "At a charge of −1 the defect can capture a hole from the valence-band top, which frees 2.41 eV. Its luminescence isn't settled, since its levels aren't, so these numbers are only for information. The atoms then move, by 2.4 amu^½ Å in mass-weighted distance, and give 0.83 eV to phonons, so the emission peaks at 1.58 eV. Of that relaxation, 0.29 eV is the correction for the cell's size, mostly for the ions' polarisation beyond it. The motion and its forces are only those within the cell. By the forces that set off that motion, the phonons' mean energy is 82 meV, and so the Huang–Rhys factor is 10. That makes the band 0.61 eV wide at half its height in the cold, and 0.64 eV at 300 K. The two states' parabolas cross 0.75 eV up, which is the classical barrier to capture without light. Any error in HSE06's gap passes into these energies.", "At a charge of +2, 0, −1 and −4 at least one starting structure didn't settle, or rearranged the whole cell, and is left out. Where V has a partly filled d or f shell, its levels are less sure, since r²SCAN misplaces such a shell. Much of the conduction-band bottom lies on La, whose 4f levels r²SCAN misplaces, so the defect's levels are less sure than usual. That near the conduction-band bottom, and at so high a charge, (−1/−3) may not lie in the gap at all, given the error of the correction for the cell's size."]}, "run_times": {"this_property": ["Our DFT code, r²SCAN single point (10 atoms, 60 k-points): 7 s on 4 vCPUs (Intel Xeon 6975P-C).", "Our DFT code, HSE06 single point with band energies (10 atoms, 36 k-points, bands at 3 k-points): 48 s on 16 vCPUs (Intel Xeon).", "Our DFT code, r²SCAN single point with band energies (10 atoms, 120 k-points, bands at 4 k-points): 4 s on 4 vCPUs (AMD EPYC).", "Our DFT code, r²SCAN DFPT Γ-point phonons, permittivity and Born charges with their ground state (10 atoms, 60 k-points, further k-points of its own for the field's response): 21 s on 16 vCPUs (AMD EPYC).", "pydefect, finite-size charge corrections, 39 runs: 1 to 4 s each on 4 vCPUs, summing to 93 s.", "Its runs, timed or not, include those on the perfect crystal, and any on an element, but not those behind its hull of competing phases."]}}